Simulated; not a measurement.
{"formula": "Ni3Pt4Sb", "space_group": "I4/mmm", "property": "plasma frequency and Fermi velocity", "method": {"name": "r²SCAN", "program": "The DFT code and BoltzTraP2 26.3.1", "known_error": "In our tests on 28 metals, its plasma frequencies missed the measured ones by 13% in the median and were mostly too high, most of all in the magnets Fe and FeSn, at 1.7 and 2.6 times the measured."}, "notes": ["BoltzTraP2 interpolated the bands from 161 irreducible k-points. The sums over the Fermi surface are at 300 K, without spin–orbit coupling. The plasma frequency is Drude's, unscreened. All electrons are taken to have one mean free path λ, which isn't calculated. Correlations that make electrons heavier are left out.", "These are the figures of the magnetic order that is given, and can change much with that order.", "The remaining notes are on the crystal's structure and ground state.", "r²SCAN can give a metal moments that are too large, or that the real one lacks, and can choose the wrong order."], "caution": "The crystal's structure or ground state is in some doubt; see the notes after the results.", "values": {"plasma_frequency_eV": 4.4, "rms_fermi_velocity_1e5_m_per_s": 3.31, "resistivity_times_mean_free_path_1e-16_ohm_m2": 13.1, "lowest_plasma_frequency_eV": 4.23, "highest_plasma_frequency_eV": 4.71, "resistivity_times_mean_free_path_along_best_axis_1e-16_ohm_m2": 12.9, "resistivity_times_mean_free_path_along_worst_axis_1e-16_ohm_m2": 13.5, "spin_polarisation_of_current_percent": 77}, "structure": {"cell": {"a": 3.925, "c": 14.78}, "sites": [["Ni", "2a", 0, 0, 0], ["Ni", "4e", 0, 0, 0.2483], ["Pt", "8g", 0, 0.5, 0.1326], ["Sb", "2b", 0, 0, 0.5]], "relaxed_in": "r²SCAN", "starting_structure": "a calculated one from the Alexandria database"}, "ground_state": {"method": "r²SCAN", "program": "dft", "energy_above_hull_meV_per_atom": 60, "magnetic_order": "ferromagnetic", "kind_of_order_is_decided_in_this_method": false}, "notes_on_the_results": {"notes": ["The plasma frequency is 4.23 eV in the ab plane and 4.71 along c, with a root mean square of 4.40.", "The resistivity times λ is 12.9 × 10⁻¹⁶ Ω m² in the ab plane and 13.5 along c, with a harmonic mean of 13.1.", "The mean plasma frequency is 4.14 eV for the majority spin and 1.49 eV for the minority spin, which add in squares. In these sums the two spins have 0.17 and 0.79 states per eV and atom, with root-mean-square velocities of 7.38 and 1.24 × 10⁵ m/s. With one relaxation time, the current's spin polarisation is 77%, in favour of the majority spin.", "The remaining notes are on the crystal's structure and ground state.", "The magnetic order is undecided, since the lowest states are too close to rank with confidence."]}, "run_times": {"this_property": ["r²SCAN single point with band energies, 3 runs (8 atoms, 800 k-points, spin-polarised): from 14 s (bands at 87 k-points) to 26 s (bands at 320 k-points) on 16 vCPUs (AMD EPYC), summing to 55 s.", "BoltzTraP2, band interpolation and Boltzmann transport, 2 runs (8 atoms, 15 bands): 19 s (87 irreducible k-points) and 21 s (161 irreducible k-points) on 4 vCPUs (AMD EPYC).", "Together these used 17 vCPU-minutes."]}}